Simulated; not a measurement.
{"fragment": "Mo(N(CH3)2)4", "formula": "MoC8H24N4", "face": "Mo₃Si(110)", "about": "Part of a network of reactions for the thermal atomic layer deposition of Mo3Si on itself. The slab was cut from the crystal at rev-vdW-DF2's lattice (a = 4.891 Å), and is 6.7 Å thick, with its lowest 44% of atoms held and Si outermost. In rev-vdW-DF2 it had the lowest surface energy of 15 endings of 5 low-index faces that aren't polar, each in its smallest cell, at chemical potentials midway between those of the film's equilibria with its two neighbouring solids. In rev-vdW-DF2's tests of this slab with Cl, CO and an adatom, a finer k-mesh than the energies' moved an energy of adsorption by up to 0.008 eV (0.5%), a wider cell (where the site was the same) by 0.005 eV (0.3%), and more held layers by 0.05 eV (3.1%), where the percentages are of those energies' mean size.", "method": "Plane-wave PAW DFT. rev-vdW-DF2 made the structures and vibrations, from starts that learned potentials proposed, and r²SCAN+rVV10, optB88-vdW and RPBE are single points on those structures. optB88-vdW is close kin to rev-vdW-DF2, so their agreement shows little, and RPBE has no dispersion, so it binds large fragments too weakly. A star marks what is adsorbed. Each fragment is alone in its cell on a clean face, where a film that grows is crowded and rough. Energies are electronic, with no zero-point energy unless they say so. The slab is Mo72Si36, with its lowest 48 atoms held, in a cell of 2.03 nm² by 27.5 Å, with a dipole correction. Its k-mesh is 2×2 shifted for structures and 2×2 shifted for energies, which are extrapolated from a Gaussian smearing of 0.2 eV. Each energy had a search for lower electronic states. rev-vdW-DF2's also tested for a magnet, and the other methods have spin only where it found one. Free molecules and solids were relaxed in rev-vdW-DF2 too, in cells and meshes of their own, and each method has one cutoff for them and the slab. Atoms count as bonded within 1.22 times the sum of their covalent radii plus 0.1 Å, and hollows of different stacking aren't told apart. Wavenumbers are with the slab held still, so by the reduced mass the stretch of a bond to one of its atoms is too low, by up to about half where that atom is much the lighter.", "search": "The learned potential PET-MAD relaxed 112 starts, which were made by bringing the free molecule down onto the face, so a form that lies behind a barrier isn't among them. It then tried 96 changes to the lowest. Another learned potential relaxed 144 more starts. DFT relaxed 4 of the proposed structures. Its metal stayed off the slab. ", "known_errors": ["Against 9 binding energies of H, O and small molecules on Ru, Rh and Ir, derived from measurements, the mean absolute error was 0.33 eV (29% of the mean size) in rev-vdW-DF2, 0.49 (43%) in r²SCAN+rVV10, 0.33 (29%) in optB88-vdW and 0.29 (25%) in RPBE. In rev-vdW-DF2, all of them were too strong. RPBE's error is mostly that of NH₃ and two alkanes, which it binds too weakly or not at all. In rev-vdW-DF2, 7 differences between them of over 0.2 eV (0.61 on average) were 25% off, and 100% had the right sign. So rev-vdW-DF2 missed our pass mark (0.2 eV and 25%, with differences under 50% off and 85% right in sign). Trends between faces are barely tested. No measured case had a halogen, a precursor or a large ligand, or was on Mo or a compound.", "In all 26 whole reactions that were checked against tabulated enthalpies (of metal halides, carbonyls and RuO₄), all four methods put the way from the gaseous precursor to the film too far uphill, by a mean 1.6 to 1.9 eV a molecule (47% to 57% of the mean size). Their spread doesn't show this error, and how it's shared among the steps is unknown.", "A random 75 early fragments were searched again, about three times as hard and from another seed. In rev-vdW-DF2 that found a state over 0.1 eV lower (3% of a mean formation energy) in 6 of them, by at most 0.8 eV. The larger ones among them had had about 50 to 65 starts on PET-MAD, where later ones have 112."], "adsorption_energy_eV": {"reaction": "Mo(N(CH3)2)4(g) → Mo(N(CH3)2)4*", "rev-vdW-DF2": -1.25, "r²SCAN+rVV10": -1.39, "optB88-vdW": -1.39, "RPBE": -0.08, "range": "1.31 eV, 127% of their mean size (0.14 eV without RPBE)", "signs": "agree"}, "formation_energy_eV": {"reaction": "Mo(solid) + 8 CH4(g) + 4 NH3(g) → Mo(N(CH3)2)4* + 10 H2(g)", "rev-vdW-DF2": 7.95, "r²SCAN+rVV10": 8.85, "optB88-vdW": 7.44, "RPBE": 10.85, "range": "3.41 eV, 39% of their mean size (1.41 eV without RPBE)", "signs": "agree"}, "desorption": {"about": "Whole, by detailed balance with an ideal gas, assuming that every collision sticks with no barrier, on 15 sites a nm². It may react sooner. The adsorbate's atoms vibrate harmonically on a rigid slab, with imaginary modes and those under 50 cm⁻¹ raised to that, which understates the entropy of what is loosely bound.", "°C": [200, 300, 400], "rev-vdW-DF2_zero_point_change_on_adsorbing_eV": 0.05, "free_energy_of_adsorption_at_10_Pa_eV": {"rev-vdW-DF2": [0.16, 0.44, 0.71], "r²SCAN+rVV10": [0.02, 0.3, 0.57], "optB88-vdW": [0.02, 0.29, 0.57]}, "log10_rate_constant_per_s": {"rev-vdW-DF2": [5.4, 7.5, 8.9], "r²SCAN+rVV10": [3.9, 6.3, 7.9], "optB88-vdW": [3.9, 6.2, 7.9], "range": [1.5, 1.3, 1.0]}, "unbound_at_this_structure_or_too_weakly_bound_for_a_rate_in": ["RPBE"]}, "in_rev-vdW-DF2": {"bonded": "no bond to the slab", "bonds_to_the_slab_Å": "none, and the nearest contact is 2.81 Å", "own_bonds_Å": {"Mo1–N6": 1.93, "C2–N6": 1.46, "N6–C7": 1.46, "Mo1–N15": 1.93, "C11–N15": 1.46, "N15–C16": 1.46, "Mo1–N24": 1.93, "C20–N24": 1.46, "N24–C25": 1.46, "Mo1–N33": 1.94, "C29–N33": 1.46, "N33–C34": 1.46}, "bader_charge_e": 0.39, "bader_charges_e": {"Mo1": 1.92, "C2": 0.32, "N6": -1.07, "C7": 0.3, "C11": 0.31, "N15": -1.07, "C16": 0.32, "C20": 0.3, "N24": -1.06, "C25": 0.33, "C29": 0.33, "N33": -1.06, "C34": 0.33}, "work_function_eV": {"clean": 4.7, "with_it": 3.36}, "moment_of_the_cell_μB": 0.53, "largest_move_of_a_slab_atom_Å": 0.01, "wavenumbers_cm-1": "30 35 44 45 52 59 73 85 89 90 98 99 105 111 123 157 160 191 196 204 206 208 212 217 238 241 265 266 274 285 329 335 336 353 356 544 563 566 578 918 920 930 934 1018 1019 1021 1025 1041 1049 1051 1057 1087 1091 1106 1108 1120 1128 1132 1143 1223 1226 1226 1229 1368 1375 1380 1384 1394 1401 1403 1405 1408 1410 1416 1422 1423 1427 1429 1431 1433 1435 1439 1440 1442 1449 1453 1457 2807 2857 2868 2873 2876 2880 2886 2888 2903 2913 2914 2919 2920 2924 2929 2931 2987 2996 3000 3002 3002 3008 3011 3013", "poses_and_their_eV_above_it_on_the_structures_mesh": [["no bond to the slab", 0.0], ["no bond to the slab", 0.17]], "structure_Å": "Mo1 0.00 0.00 4.62; C2 1.27 -2.28 3.15; H3 0.31 -2.73 3.44; H4 1.40 -2.42 2.06; H5 2.09 -2.82 3.65; N6 1.29 -0.86 3.48; C7 2.57 -0.23 3.16; H8 3.41 -0.75 3.66; H9 2.76 -0.27 2.07; H10 2.58 0.83 3.46; C11 -2.30 -1.30 3.16; H12 -3.09 -0.65 2.74; H13 -2.74 -2.30 3.32; H14 -1.50 -1.39 2.40; N15 -1.76 -0.77 4.41; C16 -2.81 -0.56 5.40; H17 -3.31 -1.51 5.65; H18 -3.58 0.14 5.03; H19 -2.38 -0.14 6.33; C20 0.15 2.47 2.92; H21 0.59 1.74 2.23; H22 -0.82 2.81 2.50; H23 0.82 3.35 2.96; N24 -0.02 1.90 4.25; C25 -0.61 2.85 5.19; H26 -1.58 3.23 4.82; H27 -0.76 2.39 6.17; H28 0.06 3.73 5.32; C29 0.26 -1.48 7.21; H30 -0.12 -1.26 8.23; H31 -0.50 -2.08 6.69; H32 1.17 -2.09 7.31; N33 0.51 -0.24 6.48; C34 1.53 0.58 7.13; H35 2.49 0.03 7.23; H36 1.21 0.87 8.14; H37 1.72 1.49 6.55"}, "run_times": ["a search for a fragment's poses with the learned potential PET-MAD (145 atoms): 2,287 s on 16 vCPUs (AMD EPYC).", "relaxations with a learned potential, and not DFT (145 atoms): 34 s on one shared H100.", "rev-vdW-DF2 relaxation of a slab, 6 runs (108 to 145 atoms): 55 to 1,977 s each on 16 vCPUs (AMD EPYC, Intel Xeon).", "rev-vdW-DF2 single point on a slab, with a search for lower electronic states, 3 runs (108 to 145 atoms): 47 to 485 s each on 16 vCPUs (AMD EPYC).", "r²SCAN+rVV10 single point on a slab, with a search for lower electronic states, 2 runs (108 to 145 atoms): 133 to 1,232 s each on 16 vCPUs (AMD EPYC, Intel Xeon).", "optB88-vdW single point on a slab, with a search for lower electronic states, 2 runs (108 to 145 atoms): 56 to 1,247 s each on 16 vCPUs (AMD EPYC, Intel Xeon).", "RPBE single point on a slab, with a search for lower electronic states, 2 runs (108 to 145 atoms): 42 to 472 s each on 16 vCPUs (AMD EPYC).", "rev-vdW-DF2 force constants of an adsorbate by finite differences in the DFT code, 7 runs (145 atoms): 1,863 to 5,367 s each on 16 vCPUs (AMD EPYC, Intel Xeon)."]}